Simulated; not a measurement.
{"formula": "Li4Ga3Si3O12Br", "space_group": "P-43n", "property": "surface energy and band edges", "of": {"face": "(1 1 1)", "terminations": ["Li, with 6 O at 0.43 Å beneath it as cut", "3 O, with Br at 0.38 Å beneath it as cut"]}, "method": {"name": "r²SCAN on a slab", "program": "dft"}, "notes": ["The cut isn't flat, but goes round some atoms.", "The cut breaks 4.7 Ga–O (1.83 Å), 4.7 Li–O (1.99 Å) and 1.6 Li–Br (2.64 Å) bonds per nm², for the two new faces together.", "The slab's two sides differ, so its energy and stress are their means, and any pair of numbers is in the order of the terminations.", "The slab is bare and stoichiometric. A learned potential (PET-OMat) chose its cut.", "The remaining notes are on the crystal's structure and ground state.", "The gap in r²SCAN is typically 20 to 30% too narrow, by our tests."], "caution": "Some of these results are doubtful; see the notes after them.", "values": {"mean_surface_energy_J_per_m2": null, "ionisation_energy_eV": null, "electron_affinity_eV": null}, "structure": {"cell": {"a": 8.551}, "sites": [["Li", "8e", 0.1785, 0.1785, 0.1785], ["Ga", "6c", 0.25, 0.5, 0], ["Si", "6d", 0.25, 0, 0.5], ["O", "24i", 0.0967, 0.3725, 0.6464], ["Br", "2a", 0, 0, 0]], "relaxed_in": "r²SCAN", "starting_structure": "a calculated one from the Materials Project", "slab": {"atoms": 230, "thickness_A": 24.7, "surface_cell": {"a": 12.09, "b": 12.09, "gamma": 60.0}}}, "ground_state": {"method": "r²SCAN", "program": "dft", "energy_above_hull_meV_per_atom": 0, "magnetic_order": "none"}, "notes_on_the_results": {"notes": ["As cut, the slab has an electric field inside, from a polar cut or from charge that passes between its sides, and it wasn't relaxed. Another termination of this face needn't have one. Such a field tilts a slab's levels, and makes its energy depend on its thickness. So its figures are unreliable, and none is given as a value."], "on_the_method": {"known_error": "None applies, since it gives no value."}}, "run_times": {"this_property": ["The learned potential PET-OMat, first guess at the structure, which DFT may not use (46 atoms): 10 s on 4 vCPUs (AMD EPYC).", "The learned potential PET-OMat, screening and relaxations of candidate slabs, 8 runs: from 7 s (at most 128 atoms) to 7.9 min (at most 200 atoms, 6 faces) on 16 vCPUs, summing to 28 min.", "r²SCAN single point, 22 runs: from 20 s (46 atoms, 72 k-points) to 22 min (230 atoms, 21 k-points, cell with vacuum) on 16 vCPUs, summing to 88 min.", "r²SCAN single point, 4 runs (46 atoms): from 36 s (24 k-points) to 84 s (28 k-points) on 4 vCPUs (Intel Xeon), summing to 4.0 min.", "r²SCAN relaxation in a fixed cell, 7 runs (cell with vacuum): from 39 s (92 atoms, 4 k-points, 7 steps) to 10 min (230 atoms, 4 k-points, 8 steps) on 16 vCPUs, summing to 25 min.", "r²SCAN single point with band energies, 3 runs (cell with vacuum): from 3.5 min (230 atoms, 4 k-points, bands at 12 k-points) to 4.4 min (138 atoms, 6 k-points, bands at 17 k-points) on 16 vCPUs, summing to 12 min.", "r²SCAN single point with band energies (46 atoms, 3×3×3 k-mesh, bands at 1 k-point): 25 s on 4 vCPUs (Intel Xeon).", "HSE06 single point with band energies (46 atoms, 3×3×3 k-mesh, bands at 1 k-point): 30 s on 32 vCPUs (Intel Xeon).", "HSE06 single point, 3 runs (cell with vacuum): from 2.6 min (92 atoms, 2 k-points) to 9.2 min (92 atoms, 6 k-points) on 16 vCPUs (Intel Xeon), summing to 15 min.", "Together these used 45 vCPU-hours.", "These runs were for 6 cuts of its faces together."]}}